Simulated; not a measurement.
{"film": "amorphous Ga₂O₃", "defect": "an oxygen vacancy", "method": "Plane-wave PAW DFT in VASP 6.6.1, with the potentials In_d, Ga_d_GW, Zn, O and H, at 450 eV, in a periodic amorphous cell of about 72 metal atoms, made self-consistent at the one k-point (¼, ¼, ¼). Each run begins with a rough one in PBEsol, which in a charged cell gives a BRMIX warning, as it starts from neutral atoms. Every run is a single point at a structure that r²SCAN relaxed in our DFT code, in a cell that a learned potential had quenched. A defect's structure is a minimum from a search about one site. It needn't be the lowest there, nor its charge the stable one. The cell has one defect for about 100 O, and a uniform background cancels any charge. Its O are matched to the perfect film's by the least movement, which also names any vacant site, and a distance from the defect is from the nearest of that site and its H. r²SCAN and LAK are meta-GGAs, and HSE06 is a screened hybrid. A hyperfine coupling, as ESR or ENDOR sees it, is between the cell's one unpaired electron and a nucleus, with the atoms at rest, scalar relativity and no spin–orbit coupling. It has an isotropic (Fermi contact) part and a dipolar one, and its principal values include both. The core's polarisation is included for O, and left out for the metals. The nuclear g-factors are 5.586 for ¹H, −0.758 for ¹⁷O, 1.231 for ¹¹⁵In, 1.344 for ⁶⁹Ga and 0.350 for ⁶⁷Zn, from PySCF's table. An atom's spin is that within its own sphere, so the atoms' spins add up to less than one, and H's small sphere holds only about 37% of a neutral H atom's. The spread is the share of the atoms over which the spin lies, by the participation ratio of their spins' sizes. The pattern's standard deviation is that in field of all the ESR lines together, resolved splittings included, from the couplings of all the cell's In, Ga and H, taken as those isotopes, over all directions, at a g of 2 and in a much greater field. It isn't one line's width, and where one nucleus gives most of it, ESR may see separate lines. In, Ga and Zn count as bonded to O within 2.65, 2.35 and 2.5 Å, and to H within 2.45, 2.2 and 2.25, and H to O within 1.3.", "film's_making": "The film is modelled by 8 cubic, periodic and stoichiometric cells of 180 atoms, with no surface and no hydrogen of their own. A learned potential cooled each from a melt, at 10 K/ps from 1,900 to 700 K, at no pressure. r²SCAN relaxed the cells to zero pressure, though a cube keeps a shear stress of about 1 GPa, and aged them: it put a vacancy (neutral, and +2) or a proton at each O, or a hydride beside each metal atom, relaxed, undid that and relaxed again, and kept any form that was over 0.04 eV lower with no O–O or metal–metal bond. A wider search can still find lower ones. A sputtered or ALD film isn't made so, and its structure may differ.", "known_errors": "Such a form is almost never the stable one, and many sites have none. Of about 2,100, 99% lay over the mean of the two neighbouring charges in HSE06, and a neutral H atom by 1.7 to 3.2 eV. In eight small radicals in r²SCAN, each element's largest principal values were on average within 3% of those of PySCF with all electrons. In another, whose spin lies in a p orbital of O, r²SCAN's isotropic part there was 50% too large, and HSE06's 4%. At a Zn with spin in its d shell, the core's term that is left out can exceed the isotropic coupling. In six defects' cells in r²SCAN, four k-points moved the largest isotropic coupling by at most 3%, though in three the gap closed, so a larger cell, which wasn't tried, might not hold the electron so. LAK's and HSE06's values are at r²SCAN's structure, and would differ at their own. No second code has repeated a film.", "lab_check": "Against the largest principal values at ten nuclei, of interstitial Zn in ZnSe, H in CaF₂, muonium in MgO and the radicals ZnH, GaO and InO, HSE06's median miss was 5%, with eight within 30%, which passes our bars of 15% and three quarters. r²SCAN's was 5%, and LAK's 6%. But the only Ga and In among them, in GaO and InO, were 46 and 68% too small in HSE06, 30 and 44% in r²SCAN, and 10 and 12% in LAK. We found no measured coupling of a vacancy, or in a film.", "series": "Hyperfine couplings: oxygen vacancies in amorphous Ga₂O₃", "cell": {"name": "cell 6, site 126", "atoms_with_no_defect": "Ga72 O108", "side_Å": 12.91, "film's_density_g/cm³": 5.26}, "charge": "+1", "metals_about_the_vacant_site_in_the_perfect_film": "Ga3", "atoms_within_4_Å_of_the_defect_or_described_below,_by_their_numbers_in_this_cell,_xyz_in_Å": "the vacant site: 0.00 0.00 0.00; Ga 49: 0.05 -0.35 1.56; Ga 45: 1.13 1.34 -0.67; O 118: 0.68 -0.16 -1.86; Ga 52: -0.48 -1.55 -1.61; O 78: -1.84 -0.29 1.86; O 168: -2.20 -1.19 -1.03; O 122: 0.44 2.63 0.55; O 133: 0.55 -2.08 1.94; O 136: 0.69 0.98 2.71; Ga 60: -2.98 -0.19 0.41; O 124: 0.57 -2.86 -0.84; O 148: -2.81 1.49 -0.34; O 123: 3.00 1.10 -0.51; O 163: 0.85 2.30 -2.21; Ga 28: 0.00 2.78 2.40; Ga 30: 0.03 -3.63 0.89; Ga 22: 0.78 0.60 -3.62; O 103: -1.88 -3.41 0.81; O 76: -1.86 2.56 2.44; Ga 29: 0.41 0.54 4.50", "electrons": "one more than O²⁻, OH⁻, H⁻ and H₂ need", "spin's_spread": {"r²SCAN": 0.034, "LAK": 0.035, "HSE06": 0.031}, "atom_with_the_most_spin_in_its_sphere": {"r²SCAN": "Ga 49", "LAK": "Ga 49", "HSE06": "Ga 49"}, "nuclei,_which_are_any_H_and_the_atoms_with_the_most_spin_or_contact_density": [{"nucleus": "⁶⁹Ga of atom 49", "neighbours": "O at 1.84, 1.86 and 1.91 Å; nearest metal Ga at 3.00 Å", "from_the_defect_Å": 1.6, "in_the_perfect_film": "O at 1.79, 1.82, 1.85 and 1.89 Å; nearest metal Ga at 3.03 Å", "moved_from_there_Å": 0.24, "spin_in_s,_p_and_d": {"r²SCAN": "0.106 0.120 0.008", "LAK": "0.108 0.117 0.007", "HSE06": "0.109 0.123 0.010"}, "isotropic_coupling_MHz": {"r²SCAN": 2047, "LAK": 2092, "HSE06": 2066}, "principal_values_MHz": {"r²SCAN": [1967, 1970, 2202], "LAK": [2009, 2012, 2255], "HSE06": [1985, 1987, 2225]}}, {"nucleus": "¹⁷O of atom 118", "neighbours_(and_how_many_O_each_metal_has)": "Ga at 1.83 Å (4 O), Ga at 1.93 Å (5 O), Ga at 1.96 Å (4 O)", "from_the_defect_Å": 1.99, "in_the_perfect_film": "Ga at 1.81 Å (4 O), Ga at 1.86 Å (5 O), Ga at 2.15 Å (5 O)", "moved_from_there_Å": 0.49, "spin_in_s,_p_and_d": {"r²SCAN": "0.007 0.049 0.000", "LAK": "0.008 0.054 0.000", "HSE06": "0.008 0.046 0.000"}, "isotropic_coupling_MHz": {"r²SCAN": -66.3, "LAK": -68.2, "HSE06": -66.0}, "principal_values_MHz": {"r²SCAN": [-56.2, -56.6, -86.2], "LAK": [-58.1, -58.5, -88.1], "HSE06": [-56.2, -56.6, -85.1]}}, {"nucleus": "¹⁷O of atom 133", "neighbours_(and_how_many_O_each_metal_has)": "Ga at 1.84 Å (3 O), Ga at 1.94 Å (5 O), Ga at 1.99 Å (6 O)", "from_the_defect_Å": 2.9, "in_the_perfect_film": "Ga at 1.82 Å (4 O), Ga at 1.93 Å (5 O), Ga at 1.95 Å (6 O)", "moved_from_there_Å": 0.08, "spin_in_s,_p_and_d": {"r²SCAN": "0.005 0.051 0.000", "LAK": "0.005 0.054 0.000", "HSE06": "0.005 0.048 0.000"}, "isotropic_coupling_MHz": {"r²SCAN": -43.3, "LAK": -45.5, "HSE06": -40.9}, "principal_values_MHz": {"r²SCAN": [-32.6, -33.0, -64.3], "LAK": [-35.0, -35.4, -66.1], "HSE06": [-30.6, -31.2, -61.0]}}, {"nucleus": "⁶⁹Ga of atom 45", "neighbours": "O at 1.83, 1.89, 1.91 and 1.96 Å; nearest metal Ga at 3.00 Å", "from_the_defect_Å": 1.88, "in_the_perfect_film": "O at 1.82, 1.86, 1.92, 2.02 and 2.15 Å; nearest metal Ga at 3.06 Å", "moved_from_there_Å": 0.06, "spin_in_s,_p_and_d": {"r²SCAN": "0.019 0.024 0.012", "LAK": "0.017 0.021 0.011", "HSE06": "0.019 0.025 0.012"}, "isotropic_coupling_MHz": {"r²SCAN": 357, "LAK": 329, "HSE06": 348}, "principal_values_MHz": {"r²SCAN": [334, 337, 399], "LAK": [305, 307, 374], "HSE06": [325, 328, 391]}}, {"nucleus": "⁶⁹Ga of atom 22", "neighbours": "O at 1.91, 1.91, 1.93, 1.94 and 2.21 Å; nearest metal Ga at 2.96 Å", "from_the_defect_Å": 3.76, "in_the_perfect_film": "O at 1.81, 1.89, 1.89 and 1.89 Å; nearest metal Ga at 2.96 Å", "moved_from_there_Å": 0.19, "spin_in_s,_p_and_d": {"r²SCAN": "0.003 0.003 0.001", "LAK": "0.003 0.003 0.001", "HSE06": "0.003 0.003 0.001"}, "isotropic_coupling_MHz": {"r²SCAN": 66.0, "LAK": 61.6, "HSE06": 57.5}, "principal_values_MHz": {"r²SCAN": [63.2, 63.4, 71.4], "LAK": [58.6, 58.8, 67.4], "HSE06": [54.9, 55.1, 62.6]}}, {"nucleus": "⁶⁹Ga of atom 29", "neighbours": "O at 1.83, 1.85, 1.86 and 1.87 Å; nearest metal Ga at 3.09 Å", "from_the_defect_Å": 4.55, "in_the_perfect_film": "O at 1.83, 1.85, 1.86 and 1.87 Å; nearest metal Ga at 3.03 Å", "moved_from_there_Å": 0.07, "spin_in_s,_p_and_d": {"r²SCAN": "0.003 0.003 0.002", "LAK": "0.002 0.003 0.002", "HSE06": "0.002 0.003 0.001"}, "isotropic_coupling_MHz": {"r²SCAN": 49.1, "LAK": 45.2, "HSE06": 43.0}, "principal_values_MHz": {"r²SCAN": [46.4, 46.7, 54.3], "LAK": [42.3, 42.6, 50.6], "HSE06": [40.3, 40.7, 47.8]}}], "ESR_pattern's_standard_deviation_mT": {"whole": {"r²SCAN": 83.2, "LAK": 84.8, "HSE06": 83.9}, "without_the_nucleus_that_adds_most": {"r²SCAN": 14.9, "LAK": 13.7, "HSE06": 14.4}}, "run_times": ["r²SCAN single point with spin, and hyperfine couplings, in VASP (179 atoms): 1,908 s on 16 vCPUs (Intel Xeon).", "LAK single point with spin, and hyperfine couplings, in VASP (179 atoms): 1,754 s on 16 vCPUs (AMD EPYC).", "HSE06 single point with spin, and hyperfine couplings, in VASP (179 atoms): 3,960 s on 32 vCPUs (Intel Xeon)."]}